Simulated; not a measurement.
{"formula": "Zr2RuPtSb2", "space_group": "I-42d", "property": "electric field gradients and quadrupole couplings", "method": {"name": "r²SCAN", "program": "dft", "known_error": "In our tests on 74 crystals, 83 quadrupole couplings of various elements lay typically 10% from the measured ones, and within 25% four times in five, though small ones can be far off."}, "notes": ["The gradients are for atoms at rest. Vzz is the tensor's principal value of largest size. A coupling is the size of eQVzz/h, for the isotope's tabulated quadrupole moment Q (Stone, IAEA, INDC(NDS)-0833, 2021).", "Spin–orbit coupling is left out, which can move the gradients at and beside Pt and Sb. In our tests it moved some heavy elements' by next to nothing, and Bi's in Bi₂Se₃ by over half.", "The remaining notes are on the crystal's structure and ground state.", "The gap in r²SCAN is typically 20 to 30% too narrow, by our tests."], "caution": "Some of these results are doubtful; see the notes after them.", "values": {"sites": {"Zr": {"Vzz_1e21_V_per_m2": 1.36, "asymmetry": 0.99, "isotope": "91Zr", "quadrupole_coupling_size_MHz": 5.8, "highest_NQR_line_MHz": 1.54}, "Ru": {"Vzz_1e21_V_per_m2": 0.55, "asymmetry": 0.0, "isotope": "101Ru", "quadrupole_coupling_size_MHz": 6.15, "highest_NQR_line_MHz": 1.85}, "Pt": {"Vzz_1e21_V_per_m2": null}, "Sb": {"Vzz_1e21_V_per_m2": -10.3, "asymmetry": 0.76, "Vzz_axis": "at 34° to its shortest bond (to Ru)", "isotope": "121Sb", "quadrupole_coupling_size_MHz": 135, "highest_NQR_line_MHz": 37.2}}}, "structure": {"cell": {"a": 6.347, "c": 12.655}, "sites": [["Zr", "8d", 0.2464, 0.25, 0.125], ["Ru", "4a", 0, 0, 0], ["Pt", "4b", 0, 0, 0.5], ["Sb", "8d", 0.7597, 0.25, 0.125]], "relaxed_in": "r²SCAN", "starting_structure": "a calculated one from the Open Quantum Materials Database"}, "ground_state": {"method": "r²SCAN", "program": "dft", "energy_above_hull_meV_per_atom": 0, "magnetic_order": "none"}, "notes_on_the_results": {"notes": ["In 10²¹ V/m², Vzz comes out as −0.96 (asymmetry 0.00) at Pt. That isn't given as a value, since it's what is left of large parts that cancel, on which our codes have disagreed.", "By Löwdin's projections, Sb's p orbital along the axis of Vzz holds 1.25 electrons, and the two across it 1.21 each on average. These counts move charge from anions to cations, so they compare only between sites with like neighbours, and to about 0.03 electron. In our tests an imbalance of under 0.2 electron followed the gradient poorly.", "Where the asymmetry is near 1, Vzz's sign and axis say little."]}, "run_times": {"this_property": ["r²SCAN single point with electric field gradients (12 atoms, 147 k-points): 27 s on 4 vCPUs (AMD EPYC).", "r²SCAN single point (12 atoms, 147 k-points): 31 s on 4 vCPUs (AMD EPYC).", "Together these used 3.9 vCPU-minutes."]}}